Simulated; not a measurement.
{"formula": "Ba2LaAu6", "space_group": "P6/mmm", "property": "Mössbauer parameters", "of": {"nucleus": "197Au"}, "method": {"name": "r²SCAN", "program": "dft", "known_error": "Those of linear gold(I) were 11 to 38% too small, and those of square-planar gold(III) up to 1.9 mm/s off, most of all where the measured one is near zero."}, "notes": ["Spin–orbit coupling is left out, which can move the gradients at and beside Au. In our tests it moved some heavy elements' by next to nothing, and Bi's in Bi₂Se₃ by over half.", "The line was fitted to shifts from −1.47 to +2.45 mm/s, so one outside that range may be further off."], "structure": {"cell": {"a": 8.366, "c": 3.963}, "sites": [["Ba", "2c", "1/3", "2/3", 0], ["La", "1a", 0, 0, 0], ["Au", "6k", 0.3298, 0, 0.5]], "relaxed_in": "r²SCAN", "starting_structure": "a guess, made by putting other elements into a known structure and scaling its cell"}, "values": {"sites": {"Au": {"isomer_shift_mm_per_s": null, "quadrupole_splitting_mm_per_s": 3.16, "Vzz_1e21_V_per_m2": 29.3, "asymmetry": 0.34, "Vzz_axis": "along c"}}}, "ground_state": {"method": "r²SCAN", "program": "dft", "energy_above_hull_meV_per_atom": 42, "magnetic_order": "none"}, "notes_on_the_results": {"notes": ["The parameters are for atoms at rest. Velocities are for the γ ray of 77.3 keV. The splitting has the sign of eQVzz, for the ground level's tabulated quadrupole moment Q of +547 mb (Stone, IAEA, INDC(NDS)-0833, 2021).", "At Au the isomer shift comes out as +5.22 mm/s.", "By Löwdin's projections in the DFT code, Au's d orbitals hold 9.72 electrons, and dxy + dx²−y² − (dxz + dyz)/2 − dz² is −0.01, with z along the axis of Vzz. These counts move charge from anions to cations, so they compare only between sites with like neighbours, and to about 0.03 electron. A positive imbalance makes Vzz more positive, but uneven p orbitals, which aren't counted, often outweigh it.", "The isomer shift is against a source in Pt, from the density at the nucleus by a straight line that is fitted to the measured shifts of 12 sites. It misses those by nearly a fifth of their range, so the shift isn't given as a value."]}, "run_times": {"this_property": ["r²SCAN single point with electric field gradients (9 atoms, 2,100 k-points): 2.4 min on 4 vCPUs (Intel Xeon).", "r²SCAN single point with electric field gradients on a coarser k-mesh as a check (9 atoms, 1,024 k-points): 77 s on 4 vCPUs (Intel Xeon).", "r²SCAN single point (9 atoms, 468 k-points): 38 s on 4 vCPUs (Intel Xeon).", "Together these used 17 vCPU-minutes."]}}